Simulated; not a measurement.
{"fragment": "CHC", "formula": "C2H", "face": "MnP-type RhSi(011)", "about": "Part of a network of reactions for the thermal atomic layer deposition of RhSi on itself. The slab was cut from the crystal at rev-vdW-DF2's lattice (a = 5.570, b = 3.107, c = 6.393 Å), and is 7.0 Å thick, with its lowest 50% of atoms held and Si outermost. In rev-vdW-DF2 it had the lowest surface energy of 38 endings of 9 low-index faces that aren't polar, each in its smallest cell, at chemical potentials midway between those of the film's equilibria with its two neighbouring solids. In rev-vdW-DF2's tests of this slab with Cl, CO and an adatom, a finer k-mesh than the energies' moved an energy of adsorption by up to 0.02 eV (1.2%), and more held layers by 0.05 eV (3.8%), where the percentages are of those energies' mean size. The film is taken to be this form of the crystal, though it may grow in another, or be amorphous.", "method": "Plane-wave PAW DFT. rev-vdW-DF2 made the structures and vibrations, from starts that learned potentials proposed, and r²SCAN+rVV10, optB88-vdW and RPBE are single points on those structures. optB88-vdW is close kin to rev-vdW-DF2, so their agreement shows little, and RPBE has no dispersion, so it binds large fragments too weakly. A star marks what is adsorbed. Each fragment is alone in its cell on a clean face, where a film that grows is crowded and rough. Energies are electronic, with no zero-point energy unless they say so. The slab is Rh48Si48, with its lowest 48 atoms held, in a cell of 1.58 nm² by 22.5 Å, with a dipole correction. Its k-mesh is 2×2 shifted for structures and 2×2 shifted for energies, which are extrapolated from a Gaussian smearing of 0.2 eV. Each energy had a search for lower electronic states. rev-vdW-DF2's also tested for a magnet, and the other methods have spin only where it found one. Free molecules and solids were relaxed in rev-vdW-DF2 too, in cells and meshes of their own, and each method has one cutoff for them and the slab. Atoms count as bonded within 1.22 times the sum of their covalent radii plus 0.1 Å, and hollows of different stacking aren't told apart. Wavenumbers are with the slab held still, so by the reduced mass the stretch of a bond to one of its atoms is too low, by up to about half where that atom is much the lighter.", "search": "The learned potential PET-MAD relaxed 40 starts, which were made by docking it at random sites. It then tried 16 changes to the lowest. Another learned potential relaxed 96 more starts. DFT relaxed 4 of the proposed structures.", "known_errors": ["Against 9 binding energies of H, O and small molecules on Ru, Rh and Ir, derived from measurements, the mean absolute error was 0.33 eV (29% of the mean size) in rev-vdW-DF2, 0.49 (43%) in r²SCAN+rVV10, 0.33 (29%) in optB88-vdW and 0.29 (25%) in RPBE. In rev-vdW-DF2, all of them were too strong. RPBE's error is mostly that of NH₃ and two alkanes, which it binds too weakly or not at all. In rev-vdW-DF2, 7 differences between them of over 0.2 eV (0.61 on average) were 25% off, and 100% had the right sign. So rev-vdW-DF2 missed our pass mark (0.2 eV and 25%, with differences under 50% off and 85% right in sign). Trends between faces are barely tested. No measured case had a halogen, a precursor or a large ligand, or was on Mo or a compound.", "A random 75 early fragments were searched again, about three times as hard and from another seed. In rev-vdW-DF2 that found a state over 0.1 eV lower (3% of a mean formation energy) in 6 of them, by at most 0.8 eV. The larger ones among them had had about 50 to 65 starts on PET-MAD, where later ones have 112."], "formation_energy_eV": {"reaction": "2 CH4(g) → CHC* + 3.5 H2(g)", "rev-vdW-DF2": 3.32, "r²SCAN+rVV10": 3.56, "optB88-vdW": 3.35, "RPBE": 3.91, "range": "0.59 eV, 17% of their mean size (0.24 eV without RPBE)", "signs": "agree"}, "in_rev-vdW-DF2": {"bonded": "C to 2 Rh and 1 Si; C to 1 Rh and 1 Si", "bonds_to_the_slab_Å": {"C1–Si(s)": [1.78], "C1–Rh(s)": [2.14, 2.23], "C2–Si(s)": [1.85], "C2–Rh(s)": [2.33]}, "own_bonds_Å": {"C1–C2": 1.4, "C2–H3": 1.09}, "bader_charge_e": -1.68, "bader_charges_e": {"C1": -1.02, "C2": -0.73, "H3": 0.08}, "work_function_eV": {"clean": 4.84, "with_it": 4.75}, "d_band_centre_of_the_bonded_atoms_when_clean_eV": -2.06, "largest_move_of_a_slab_atom_Å": 0.39, "wavenumbers_cm-1": "226 314 445 565 638 749 1075 1292 3058", "poses_and_their_eV_above_it_on_the_structures_mesh": [["C to 2 Rh and 1 Si; C to 1 Rh and 1 Si", 0.0], ["C to 2 Rh and 1 Si; C to 1 Rh and 1 Si", 0.03], ["C to 2 Rh and 2 Si; C to 1 Si", 0.28]], "structure_Å": "C1 0.00 0.00 0.96; C2 1.27 0.30 1.47; H3 1.73 -0.15 2.36; Rh(s) -0.52 1.07 -0.82; Rh(s) 1.41 -0.87 -0.53; Si(s) -0.94 -1.36 0.28; Si(s) 1.76 1.55 0.20"}, "run_times": ["a search for a fragment's poses with the learned potential PET-MAD (99 atoms): 221 s on 16 vCPUs (AMD EPYC).", "relaxations with a learned potential, and not DFT (99 atoms): 5 s on one shared H100.", "rev-vdW-DF2 relaxation of a slab, 5 runs (96 to 99 atoms): 34 to 306 s each on 16 vCPUs (AMD EPYC).", "rev-vdW-DF2 single point on a slab, with a search for lower electronic states, 3 runs (96 to 99 atoms): 20 to 380 s each on 16 vCPUs (AMD EPYC).", "r²SCAN+rVV10 single point on a slab, with a search for lower electronic states, 2 runs (96 to 99 atoms): 98 to 255 s each on 16 vCPUs (AMD EPYC).", "optB88-vdW single point on a slab, with a search for lower electronic states, 2 runs (96 to 99 atoms): 34 to 58 s each on 16 vCPUs (AMD EPYC).", "RPBE single point on a slab, with a search for lower electronic states, 2 runs (96 to 99 atoms): 19 to 40 s each on 16 vCPUs (AMD EPYC).", "rev-vdW-DF2 force constants of an adsorbate by finite differences in the DFT code (99 atoms): 677 s on 16 vCPUs (AMD EPYC)."]}